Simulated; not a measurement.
{"material": "amorphous Hf₀.₈Si₀.₂O₂ on GaAs", "family": "amorphous insulators on silicon, germanium and other cubic channels", "design": {"channel": "GaAs", "host": "Hf", "guest": "Si", "share": 0.2, "nitrogen": 0}, "what": "one periodic stack of amorphous Hf₀.₈Si₀.₂O₂ and GaAs(001), with two interfaces", "formula": "Ga48Hf36As40O102Si9", "method": "A stack is periodic, with two abrupt interfaces on GaAs(001), and has no native oxide, interlayer, hydrogen or fixed charge. Both of the channel's faces end in Ga. The insulator has just enough extra anions to take the electrons of the faces' cut bonds. The insulator was melted and quenched between the faces by the learned potential PET-MAD, with every mass set to 25 u, under restraints that keep the channel whole, its back bonds free of anions, the anions apart and the film unpolarised. Then r²SCAN relaxed it for up to about eight steps at one k-point, with the channel's inner planes held, and lined up the two sides by the potentials at their atoms. The insulator's edges are medians over 6 cells of the glass alone, which PET-MAD quenched and r²SCAN relaxed. They are from PBE0 with 1/ε∞ of exact exchange, in one snapshot of PET-MAD's zero-point and 300 K vibrations. The channel's edges are HSE06's at r²SCAN's lattice, with the valence edge raised as spin–orbit coupling raises r²SCAN's. The code is our DFT code, but for the channel's lattice and spin–orbit shift and the glass's ε∞, which are VASP's.", "check_against_measurements": {"summary": "This method failed its check, against internal photoemission from one group on 12 channels and photoemission from seven groups on silicon. Between channels, a change in the insulator's conduction edge over the channel's valence edge was 0.68 eV off (root mean square), where 0.5 was allowed and predicting no change gives 0.70. A change of insulator was 0.69 eV off for electrons, against 0.64, and 0.87 for holes, against 0.92. Without silica, both were about twice as far off as predicting no change. Against internal photoemission, the conduction edges of insulators other than silica lay 0.5 eV too low on silicon, on average, and 0.5 eV too high on germanium. Barriers for holes were 0.7 eV too high on average, and Al₂O₃'s and HfO₂'s on silicon 0.9 to 2.3 eV too high. Nine of the alloy channels weren't compared, SiGe among them. The channel's gap, which the barrier for electrons subtracts, is unchecked, as are the density, the permittivity and the bonds.", "properties": {}}, "caveats": ["The potential feels no long-range field, and it sets where the ions near the interface end up, and so the interface's dipole. Melting eight pairs again in r²SCAN moved their mean barriers by up to 0.7 eV, and the standard errors leave that out.", "A stack has a gap if r²SCAN gives it over 0.3 eV at its one k-point. The others are averaged in, and the mean is unsound if they are the majority.", "By our own rule, a cell is partly crystallised if its cations' strongest Bragg peak is over half a perfect crystal's. Glassy ones have 0.15 to 0.4 of it, and some lie between.", "The hybrid's gaps of these glasses can miss those of real films by about 2 eV either way. Silica's is 9.9 eV against a measured 8.9 (Afanas'ev and Stesmans, 2000)."], "this_stack": {"electron_barrier_ev": 2.38, "hole_barrier_ev": 2.987, "r2scan_gap_at_one_k_point_ev": 1.77}, "mean_of_all_stacks": {"electron_barrier_ev": 2.361, "hole_barrier_ev": 3.006, "percent_with_a_gap": 90.0}, "partly_crystallised": false, "strongest_bragg_peak_of_the_cations": 0.165, "mean_atom_of_the_channel_faces": {"bonds_to_insulator_anions": 2.125, "bonds_to_insulator_cations": 0.0, "bonds_along_the_face": 0.0, "share_with_under_four_bonds": 0.0}, "largest_force_left_ev_angstrom": 0.046, "quench_ps": 13.8, "structure_from_learned_potential": {"lattice_angstrom": [[11.336, 0.0, 0.0], [0.0, 11.336, 0.0], [0.0, 0.0, 32.12]], "sites_fractional": [["Ga", 0.9956, 0.0165, 0.4442], ["Ga", 0.2091, 0.2308, 0.4505], ["Ga", 0.0281, 0.5139, 0.4417], ["Ga", 0.2401, 0.7413, 0.4429], ["Ga", 0.5399, 0.0242, 0.4381], ["Ga", 0.7381, 0.2419, 0.442], ["Ga", 0.5157, 0.5301, 0.4417], ["Ga", 0.7505, 0.7217, 0.4408], ["As", 0.1274, 0.3686, 0.3987], ["As", 0.3713, 0.1283, 0.4056], ["As", 0.1216, 0.882, 0.4017], ["As", 0.3742, 0.6312, 0.3966], ["As", 0.6201, 0.3785, 0.3998], ["As", 0.8735, 0.132, 0.3964], ["As", 0.6394, 0.8728, 0.3963], ["As", 0.876, 0.6076, 0.3955], ["Ga", 0.9993, 0.2521, 0.3526], ["Ga", 0.2501, 0.0012, 0.3559], ["Ga", 0.9983, 0.7505, 0.3552], ["Ga", 0.2529, 0.4996, 0.3535], ["Ga", 0.4941, 0.2526, 0.3557], ["Ga", 0.7544, 0.0019, 0.352], ["Ga", 0.5028, 0.7541, 0.3531], ["Ga", 0.7467, 0.4932, 0.3521], ["As", 0.125, 0.125, 0.3088], ["As", 0.375, 0.375, 0.3088], ["As", 0.125, 0.625, 0.3088], ["As", 0.375, 0.875, 0.3088], ["As", 0.625, 0.125, 0.3088], ["As", 0.875, 0.375, 0.3088], ["As", 0.625, 0.625, 0.3088], ["As", 0.875, 0.875, 0.3088], ["Ga", 0.0, 0.0, 0.2647], ["Ga", 0.25, 0.25, 0.2647], ["Ga", 0.0, 0.5, 0.2647], ["Ga", 0.25, 0.75, 0.2647], ["Ga", 0.5, 0.0, 0.2647], ["Ga", 0.75, 0.25, 0.2647], ["Ga", 0.5, 0.5, 0.2647], ["Ga", 0.75, 0.75, 0.2647], ["As", 0.125, 0.375, 0.2206], ["As", 0.375, 0.125, 0.2206], ["As", 0.125, 0.875, 0.2206], ["As", 0.375, 0.625, 0.2206], ["As", 0.625, 0.375, 0.2206], ["As", 0.875, 0.125, 0.2206], ["As", 0.625, 0.875, 0.2206], ["As", 0.875, 0.625, 0.2206], ["Ga", 0.0, 0.25, 0.1765], ["Ga", 0.25, 0.0, 0.1765], ["Ga", 0.0, 0.75, 0.1765], ["Ga", 0.25, 0.5, 0.1765], ["Ga", 0.5, 0.25, 0.1765], ["Ga", 0.75, 0.0, 0.1765], ["Ga", 0.5, 0.75, 0.1765], ["Ga", 0.75, 0.5, 0.1765], ["As", 0.125, 0.125, 0.1324], ["As", 0.375, 0.375, 0.1324], ["As", 0.125, 0.625, 0.1324], ["As", 0.375, 0.875, 0.1324], ["As", 0.625, 0.125, 0.1324], ["As", 0.875, 0.375, 0.1324], ["As", 0.625, 0.625, 0.1324], ["As", 0.875, 0.875, 0.1324], ["Ga", 0.0012, 0.9992, 0.0863], ["Ga", 0.2455, 0.254, 0.087], ["Ga", 0.9967, 0.5049, 0.0893], ["Ga", 0.2546, 0.7478, 0.0843], ["Ga", 0.5037, 0.9943, 0.0881], ["Ga", 0.7511, 0.2473, 0.0902], ["Ga", 0.4928, 0.5046, 0.0885], ["Ga", 0.7509, 0.7579, 0.0866], ["As", 0.1282, 0.3959, 0.045], ["As", 0.3771, 0.1186, 0.0451], ["As", 0.1256, 0.8782, 0.0376], ["As", 0.3813, 0.6227, 0.0393], ["As", 0.6185, 0.3681, 0.05], ["As", 0.8778, 0.134, 0.0437], ["As", 0.6303, 0.8822, 0.0387], ["As", 0.8795, 0.6348, 0.0428], ["Ga", 0.9784, 0.2954, 0.0058], ["Ga", 0.2685, 0.9976, 0.9953], ["Ga", 0.031, 0.7248, 0.9928], ["Ga", 0.242, 0.5102, 0.9863], ["Ga", 0.5093, 0.2371, 0.0031], ["Ga", 0.7371, 0.0388, 0.9968], ["Ga", 0.5524, 0.7152, 0.9955], ["Ga", 0.7431, 0.4954, 0.0105], ["O", 0.3214, 0.4409, 0.5588], ["Hf", 0.8097, 0.3328, 0.5426], ["Hf", 0.101, 0.5488, 0.8433], ["O", 0.2546, 0.3236, 0.74], ["Hf", 0.474, 0.1144, 0.7548], ["O", 0.0622, 0.0514, 0.5813], ["O", 0.0414, 0.0103, 0.9027], ["O", 0.0156, 0.8256, 0.7487], ["Si", 0.7809, 0.4387, 0.7904], ["O", 0.4689, 0.8952, 0.6347], ["O", 0.5003, 0.7068, 0.7955], ["O", 0.0463, 0.1119, 0.7207], ["O", 0.587, 0.8576, 0.7025], ["O", 0.0136, 0.4593, 0.8856], ["Hf", 0.2006, 0.1837, 0.7109], ["O", 0.5951, 0.904, 0.8398], ["O", 0.5853, 0.6312, 0.8788], ["O", 0.6505, 0.314, 0.5676], ["Hf", 0.1244, 0.4123, 0.5415], ["O", 0.8137, 0.1387, 0.5451], ["O", 0.7014, 0.9139, 0.6204], ["O", 0.6664, 0.4104, 0.6612], ["Hf", 0.9876, 0.1099, 0.5306], ["O", 0.9351, 0.7646, 0.945], ["O", 0.8315, 0.4891, 0.5686], ["O", 0.5748, 0.0952, 0.5582], ["O", 0.8073, 0.5717, 0.9256], ["O", 0.4141, 0.3972, 0.6697], ["Hf", 0.9198, 0.7261, 0.7933], ["O", 0.1323, 0.5979, 0.5553], ["Hf", 0.1114, 0.5987, 0.6184], ["O", 0.7229, 0.6579, 0.6134], ["O", 0.9079, 0.8992, 0.8278], ["O", 0.2962, 0.8994, 0.9492], ["O", 0.5718, 0.259, 0.7312], ["O", 0.4799, 0.4362, 0.8756], ["O", 0.8673, 0.4111, 0.9858], ["Hf", 0.2566, 0.8087, 0.5491], ["Si", 0.3743, 0.3847, 0.5158], ["Hf", 0.5782, 0.7912, 0.6038], ["O", 0.6449, 0.0793, 0.7733], ["O", 0.3473, 0.7519, 0.7058], ["Hf", 0.9649, 0.9624, 0.714], ["O", 0.4546, 0.2699, 0.5252], ["Si", 0.8021, 0.713, 0.9311], ["O", 0.9023, 0.9978, 0.4914], ["O", 0.7109, 0.1744, 0.6731], ["Hf", 0.7434, 0.1962, 0.7362], ["O", 0.0066, 0.494, 0.4992], ["O", 0.8632, 0.7417, 0.4793], ["O", 0.2308, 0.2388, 0.5722], ["O", 0.7713, 0.1028, 0.8587], ["O", 0.5385, 0.2003, 0.8733], ["Hf", 0.6697, 0.5797, 0.6694], ["O", 0.5328, 0.9427, 0.4877], ["Hf", 0.4009, 0.9181, 0.6912], ["Si", 0.8495, 0.6116, 0.5939], ["O", 0.1168, 0.6461, 0.4581], ["O", 0.9956, 0.2629, 0.9487], ["O", 0.5741, 0.9769, 0.9209], ["O", 0.4595, 0.9356, 0.762], ["O", 0.6595, 0.1126, 0.4673], ["O", 0.6092, 0.5487, 0.9795], ["Hf", 0.5129, 0.5387, 0.9263], ["Hf", 0.2871, 0.7162, 0.9176], ["O", 0.4733, 0.7234, 0.9436], ["O", 0.2365, 0.9463, 0.6564], ["Si", 0.5363, 0.2316, 0.565], ["Hf", 0.1819, 0.7167, 0.744], ["O", 0.4293, 0.2848, 0.9558], ["O", 0.9715, 0.2063, 0.8576], ["O", 0.3119, 0.9938, 0.8503], ["O", 0.3928, 0.1903, 0.7997], ["Hf", 0.6631, 0.9949, 0.6705], ["O", 0.3462, 0.5482, 0.9406], ["O", 0.4627, 0.2511, 0.6091], ["O", 0.6883, 0.7596, 0.9564], ["O", 0.806, 0.0404, 0.9431], ["O", 0.8047, 0.3389, 0.8274], ["O", 0.8575, 0.5579, 0.795], ["O", 0.2126, 0.3619, 0.9625], ["O", 0.9868, 0.695, 0.8513], ["Hf", 0.2201, 0.0867, 0.5996], ["Hf", 0.5151, 0.5527, 0.8256], ["O", 0.1708, 0.4263, 0.8062], ["Si", 0.2909, 0.2599, 0.9423], ["O", 0.9405, 0.5875, 0.6327], ["O", 0.1109, 0.8245, 0.517], ["Hf", 0.6186, 0.7374, 0.7455], ["O", 0.7984, 0.0052, 0.7138], ["O", 0.3365, 0.7765, 0.4892], ["O", 0.0112, 0.9107, 0.6586], ["Si", 0.2724, 0.4337, 0.7716], ["O", 0.6479, 0.8428, 0.5432], ["O", 0.3939, 0.4334, 0.8002], ["O", 0.0959, 0.1303, 0.4753], ["O", 0.2577, 0.8067, 0.7872], ["O", 0.1531, 0.8262, 0.8935], ["Hf", 0.5153, 0.7773, 0.5049], ["O", 0.6295, 0.155, 0.9766], ["O", 0.5059, 0.0788, 0.6862], ["O", 0.8543, 0.1357, 0.7861], ["O", 0.2822, 0.2461, 0.8914], ["O", 0.7851, 0.7941, 0.889], ["Hf", 0.5818, 0.8183, 0.8983], ["O", 0.313, 0.0635, 0.7247], ["Hf", 0.9261, 0.1422, 0.9134], ["O", 0.2772, 0.5523, 0.7406], ["O", 0.242, 0.1218, 0.9534], ["O", 0.2336, 0.2123, 0.6515], ["Hf", 0.6483, 0.1319, 0.9123], ["O", 0.1565, 0.6475, 0.967], ["Si", 0.8535, 0.204, 0.8306], ["O", 0.1595, 0.7803, 0.6051], ["O", 0.2691, 0.5425, 0.6409], ["Hf", 0.2241, 0.994, 0.9015], ["O", 0.4416, 0.4815, 0.4889], ["Hf", 0.3927, 0.5835, 0.6853], ["O", 0.7528, 0.8087, 0.7804], ["O", 0.9923, 0.2873, 0.5413], ["Hf", 0.2956, 0.3635, 0.6182], ["O", 0.6037, 0.6614, 0.4657], ["O", 0.1199, 0.4188, 0.6048], ["Hf", 0.556, 0.2822, 0.6677], ["Hf", 0.8867, 0.4129, 0.9224], ["O", 0.787, 0.3367, 0.4836], ["O", 0.076, 0.6313, 0.7826], ["Hf", 0.3969, 0.867, 0.8167], ["O", 0.2461, 0.3435, 0.4935], ["Hf", 0.4065, 0.285, 0.8503], ["O", 0.6458, 0.4825, 0.7979], ["O", 0.5445, 0.5848, 0.7187], ["O", 0.9101, 0.708, 0.5646], ["O", 0.4403, 0.7491, 0.5607], ["Hf", 0.7368, 0.9666, 0.8121], ["O", 0.4081, 0.79, 0.8752], ["O", 0.7526, 0.6682, 0.713], ["Hf", 0.9727, 0.8446, 0.8835], ["O", 0.2938, 0.9694, 0.5625], ["O", 0.7961, 0.3605, 0.7483], ["O", 0.5166, 0.65, 0.6433], ["O", 0.7836, 0.2724, 0.9126], ["Si", 0.1354, 0.8437, 0.6503], ["Hf", 0.689, 0.0161, 0.523], ["O", 0.1322, 0.7242, 0.679], ["O", 0.239, 0.6124, 0.8701], ["Hf", 0.0009, 0.6894, 0.512]]}, "structure_after_r2scan": {"lattice_angstrom": [[11.336, 0.0, 0.0], [0.0, 11.336, 0.0], [0.0, 0.0, 32.12]], "sites_fractional": [["Ga", 0.9925, 0.0127, 0.443], ["Ga", 0.2087, 0.224, 0.4493], ["Ga", 0.0291, 0.5106, 0.4407], ["Ga", 0.2406, 0.7393, 0.4432], ["Ga", 0.5396, 0.0205, 0.437], ["Ga", 0.7354, 0.2406, 0.4409], ["Ga", 0.5156, 0.5263, 0.4414], ["Ga", 0.7534, 0.7158, 0.4433], ["As", 0.1289, 0.3659, 0.3981], ["As", 0.3711, 0.1251, 0.4052], ["As", 0.1215, 0.8796, 0.4018], ["As", 0.375, 0.6301, 0.3967], ["As", 0.619, 0.3774, 0.3988], ["As", 0.8733, 0.1318, 0.396], ["As", 0.6428, 0.8698, 0.3967], ["As", 0.8772, 0.607, 0.3959], ["Ga", 0.9997, 0.2518, 0.3523], ["Ga", 0.2493, 0.9999, 0.3556], ["Ga", 0.9984, 0.7498, 0.3552], ["Ga", 0.2531, 0.499, 0.3536], ["Ga", 0.493, 0.2507, 0.3552], ["Ga", 0.7544, 0.0014, 0.352], ["Ga", 0.5035, 0.7537, 0.3533], ["Ga", 0.7467, 0.4934, 0.3521], ["As", 0.125, 0.125, 0.3088], ["As", 0.375, 0.375, 0.3088], ["As", 0.125, 0.625, 0.3088], ["As", 0.375, 0.875, 0.3088], ["As", 0.625, 0.125, 0.3088], ["As", 0.875, 0.375, 0.3088], ["As", 0.625, 0.625, 0.3088], ["As", 0.875, 0.875, 0.3088], ["Ga", 0.0, 0.0, 0.2647], ["Ga", 0.25, 0.25, 0.2647], ["Ga", 0.0, 0.5, 0.2647], ["Ga", 0.25, 0.75, 0.2647], ["Ga", 0.5, 0.0, 0.2647], ["Ga", 0.75, 0.25, 0.2647], ["Ga", 0.5, 0.5, 0.2647], ["Ga", 0.75, 0.75, 0.2647], ["As", 0.125, 0.375, 0.2206], ["As", 0.375, 0.125, 0.2206], ["As", 0.125, 0.875, 0.2206], ["As", 0.375, 0.625, 0.2206], ["As", 0.625, 0.375, 0.2206], ["As", 0.875, 0.125, 0.2206], ["As", 0.625, 0.875, 0.2206], ["As", 0.875, 0.625, 0.2206], ["Ga", 0.0, 0.25, 0.1765], ["Ga", 0.25, 0.0, 0.1765], ["Ga", 0.0, 0.75, 0.1765], ["Ga", 0.25, 0.5, 0.1765], ["Ga", 0.5, 0.25, 0.1765], ["Ga", 0.75, 0.0, 0.1765], ["Ga", 0.5, 0.75, 0.1765], ["Ga", 0.75, 0.5, 0.1765], ["As", 0.125, 0.125, 0.1324], ["As", 0.375, 0.375, 0.1324], ["As", 0.125, 0.625, 0.1324], ["As", 0.375, 0.875, 0.1324], ["As", 0.625, 0.125, 0.1324], ["As", 0.875, 0.375, 0.1324], ["As", 0.625, 0.625, 0.1324], ["As", 0.875, 0.875, 0.1324], ["Ga", 0.0014, 0.9984, 0.0861], ["Ga", 0.2452, 0.2537, 0.087], ["Ga", 0.9967, 0.5043, 0.089], ["Ga", 0.255, 0.7472, 0.0841], ["Ga", 0.5037, 0.994, 0.0878], ["Ga", 0.7516, 0.2463, 0.0898], ["Ga", 0.4934, 0.5036, 0.0882], ["Ga", 0.7503, 0.7581, 0.0864], ["As", 0.1274, 0.3933, 0.0445], ["As", 0.3743, 0.1169, 0.045], ["As", 0.1244, 0.8757, 0.0375], ["As", 0.3801, 0.6199, 0.0385], ["As", 0.6168, 0.3652, 0.0496], ["As", 0.8773, 0.1315, 0.0428], ["As", 0.6286, 0.8803, 0.0382], ["As", 0.8777, 0.6332, 0.0424], ["Ga", 0.9771, 0.293, 0.0053], ["Ga", 0.2672, 0.9936, 0.9948], ["Ga", 0.0284, 0.7227, 0.9925], ["Ga", 0.2399, 0.5066, 0.9856], ["Ga", 0.507, 0.2339, 0.0029], ["Ga", 0.7353, 0.0357, 0.9961], ["Ga", 0.55, 0.7123, 0.9946], ["Ga", 0.7415, 0.493, 0.0101], ["O", 0.3261, 0.4304, 0.5581], ["Hf", 0.8079, 0.3255, 0.5413], ["Hf", 0.0954, 0.5428, 0.8425], ["O", 0.2536, 0.3189, 0.7389], ["Hf", 0.4664, 0.1165, 0.754], ["O", 0.0603, 0.0454, 0.5798], ["O", 0.0365, 0.0076, 0.9011], ["O", 0.0118, 0.8206, 0.7472], ["Si", 0.7783, 0.4348, 0.789], ["O", 0.4876, 0.8944, 0.6385], ["O", 0.4948, 0.7022, 0.7942], ["O", 0.0391, 0.1049, 0.7184], ["O", 0.5844, 0.851, 0.7078], ["O", 0.0067, 0.4543, 0.8847], ["Hf", 0.1918, 0.1822, 0.7097], ["O", 0.5922, 0.8979, 0.8381], ["O", 0.5845, 0.6273, 0.8779], ["O", 0.6479, 0.3066, 0.5659], ["Hf", 0.1256, 0.4025, 0.5401], ["O", 0.8134, 0.1341, 0.5441], ["O", 0.7124, 0.8962, 0.6235], ["O", 0.6651, 0.3986, 0.6592], ["Hf", 0.9856, 0.1042, 0.5293], ["O", 0.9316, 0.7626, 0.9447], ["O", 0.8315, 0.4822, 0.5669], ["O", 0.5792, 0.0856, 0.5569], ["O", 0.805, 0.5685, 0.9264], ["O", 0.4121, 0.3926, 0.6671], ["Hf", 0.9186, 0.721, 0.7927], ["O", 0.1412, 0.5881, 0.5533], ["Hf", 0.1049, 0.5929, 0.6161], ["O", 0.7255, 0.6479, 0.6122], ["O", 0.9024, 0.8945, 0.8272], ["O", 0.2921, 0.8943, 0.9488], ["O", 0.5673, 0.2572, 0.73], ["O", 0.4775, 0.4341, 0.8745], ["O", 0.8666, 0.4087, 0.9859], ["Hf", 0.2604, 0.8057, 0.5489], ["Si", 0.3763, 0.3739, 0.5148], ["Hf", 0.5851, 0.7848, 0.6036], ["O", 0.6365, 0.074, 0.7714], ["O", 0.3438, 0.7465, 0.7042], ["Hf", 0.9602, 0.9545, 0.7113], ["O", 0.4534, 0.2567, 0.5238], ["Si", 0.7988, 0.71, 0.9312], ["O", 0.8954, 0.9929, 0.4898], ["O", 0.7045, 0.1632, 0.6722], ["Hf", 0.7373, 0.1896, 0.7348], ["O", 0.0104, 0.4863, 0.4979], ["O", 0.8627, 0.7264, 0.4838], ["O", 0.2247, 0.2338, 0.5705], ["O", 0.7613, 0.0972, 0.8576], ["O", 0.5313, 0.1978, 0.8738], ["Hf", 0.6684, 0.5675, 0.668], ["O", 0.5371, 0.9363, 0.4862], ["Hf", 0.3978, 0.9148, 0.6932], ["Si", 0.8534, 0.5972, 0.5955], ["O", 0.1184, 0.6418, 0.4577], ["O", 0.9919, 0.2588, 0.948], ["O", 0.5703, 0.9716, 0.9197], ["O", 0.4445, 0.9389, 0.7617], ["O", 0.6577, 0.1103, 0.4656], ["O", 0.6069, 0.5428, 0.9785], ["Hf", 0.5104, 0.536, 0.9258], ["Hf", 0.2827, 0.7124, 0.9173], ["O", 0.4705, 0.7192, 0.9426], ["O", 0.2392, 0.9372, 0.6556], ["Si", 0.536, 0.2204, 0.5636], ["Hf", 0.1775, 0.7096, 0.7426], ["O", 0.4259, 0.2791, 0.9555], ["O", 0.9604, 0.2046, 0.8565], ["O", 0.3059, 0.9876, 0.8499], ["O", 0.3879, 0.1898, 0.7999], ["Hf", 0.6543, 0.9824, 0.6703], ["O", 0.3432, 0.5438, 0.9399], ["O", 0.4607, 0.2383, 0.6075], ["O", 0.6846, 0.7565, 0.9562], ["O", 0.8028, 0.0365, 0.9422], ["O", 0.7882, 0.3327, 0.826], ["O", 0.8635, 0.5475, 0.7952], ["O", 0.2097, 0.3573, 0.9625], ["O", 0.9864, 0.6922, 0.8504], ["Hf", 0.2163, 0.0837, 0.5988], ["Hf", 0.5138, 0.5504, 0.8249], ["O", 0.1717, 0.4228, 0.8055], ["Si", 0.2873, 0.2551, 0.9422], ["O", 0.9372, 0.564, 0.6352], ["O", 0.1143, 0.8179, 0.5164], ["Hf", 0.6197, 0.7205, 0.7456], ["O", 0.7936, 0.9954, 0.7137], ["O", 0.3402, 0.7719, 0.489], ["O", 0.013, 0.9047, 0.6564], ["Si", 0.272, 0.4298, 0.7704], ["O", 0.6515, 0.8391, 0.5429], ["O", 0.3941, 0.4317, 0.7986], ["O", 0.0936, 0.1243, 0.4739], ["O", 0.2541, 0.7992, 0.7858], ["O", 0.1488, 0.8226, 0.8935], ["Hf", 0.5176, 0.7732, 0.505], ["O", 0.6259, 0.1501, 0.9765], ["O", 0.4988, 0.0752, 0.6867], ["O", 0.8454, 0.1303, 0.7856], ["O", 0.2776, 0.2436, 0.8914], ["O", 0.7817, 0.7885, 0.8886], ["Hf", 0.5783, 0.8134, 0.8966], ["O", 0.305, 0.0648, 0.7232], ["Hf", 0.9216, 0.139, 0.9127], ["O", 0.2741, 0.547, 0.7389], ["O", 0.2394, 0.1171, 0.9532], ["O", 0.2284, 0.2086, 0.6504], ["Hf", 0.6425, 0.1274, 0.912], ["O", 0.1544, 0.6456, 0.967], ["Si", 0.8416, 0.1992, 0.8299], ["O", 0.1645, 0.7732, 0.6039], ["O", 0.2646, 0.5382, 0.639], ["Hf", 0.2182, 0.9896, 0.9011], ["O", 0.4444, 0.4703, 0.488], ["Hf", 0.3896, 0.5802, 0.6828], ["O", 0.7503, 0.7977, 0.7802], ["O", 0.9907, 0.2803, 0.5395], ["Hf", 0.2929, 0.3594, 0.6171], ["O", 0.6041, 0.6562, 0.4661], ["O", 0.118, 0.4132, 0.6031], ["Hf", 0.5516, 0.2733, 0.6661], ["Hf", 0.8817, 0.4085, 0.9221], ["O", 0.7851, 0.3343, 0.4826], ["O", 0.074, 0.6258, 0.7816], ["Hf", 0.3907, 0.8627, 0.8156], ["O", 0.2477, 0.3354, 0.4924], ["Hf", 0.4011, 0.2838, 0.8504], ["O", 0.6473, 0.494, 0.7944], ["O", 0.5411, 0.5741, 0.716], ["O", 0.9351, 0.69, 0.5706], ["O", 0.4428, 0.7505, 0.5613], ["Hf", 0.7326, 0.9608, 0.8095], ["O", 0.4043, 0.7831, 0.8739], ["O", 0.7523, 0.6535, 0.7119], ["Hf", 0.9683, 0.841, 0.8828], ["O", 0.2943, 0.9669, 0.5625], ["O", 0.7914, 0.3547, 0.7471], ["O", 0.5176, 0.6449, 0.6418], ["O", 0.777, 0.2691, 0.9123], ["Si", 0.137, 0.8363, 0.6488], ["Hf", 0.6933, 0.01, 0.52], ["O", 0.1285, 0.7167, 0.6773], ["O", 0.2308, 0.6083, 0.8701], ["Hf", 0.0083, 0.679, 0.5129]]}, "definitions": "The barrier for holes is the channel's valence edge less the insulator's, and that for electrons is the insulator's conduction edge less the channel's. By our own rule, the glass's valence edge passes over one filled level for every 20 anions, which in oxides usually puts it 0.2 to 0.7 eV under the highest, and with nitrogen can put it further. Its conduction edge passes over up to as many empty levels that are spread over fewer than ten atoms.", "run_times": ["r²SCAN and HSE06 on the channel's crystal in our DFT code (8 atoms): 46 s on 16 vCPUs (Intel Xeon).", "melt, quench and vibrations of the glass with PET-MAD, 6 runs (105 atoms): 2,193 to 2,435 s each on 4 vCPUs (AMD EPYC).", "r²SCAN relaxation of the glass in our DFT code, 6 runs (105 atoms): 224 to 977 s each on 16 vCPUs (AMD EPYC, Intel Xeon).", "levels of the glass in our DFT code, once with HSE06 and twice with dielectric-dependent PBE0, 6 runs (105 atoms): 405 to 776 s each on 16 vCPUs (AMD EPYC, Intel Xeon).", "melt and quench of the insulator on the channel with PET-MAD, 10 runs (235 atoms): 507 to 1,144 s each on 16 vCPUs (AMD EPYC, Intel Xeon).", "r²SCAN relaxation of the stack in our DFT code, 10 runs (235 atoms): 318 to 927 s each on 16 vCPUs (AMD EPYC, Intel Xeon)."]}